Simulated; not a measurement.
{"formula": "InPo", "space_group": "R3m", "property": "relaxed structure and formation energy", "method": {"name": "r²SCAN+rVV10", "program": "our DFT code", "known_error": "On layered crystals in our tests, it missed measured formation enthalpies by 0.08 eV per atom and volumes by 1.9% on average."}, "notes": ["A learned potential took the relaxation's first steps, and DFT finished it. No distortion of lower symmetry was looked for, except any that an order of spins or orbitals brings, so the crystal may be unstable against one.", "The values with spin–orbit coupling rest on a further run, with no atom moved. All the others leave it out. In our tests on six compounds, our DFT code and VASP differed by 0.01 eV per atom on average in the coupling's effect on the formation energy.", "The hull is built from a list of measured and predicted phases of these elements, in the same method. Most of those were relaxed by a learned potential and then loosely by DFT, which in a few left the potential's cell as it was.", "Without spin–orbit coupling, which lowers free atoms of Tl, Pb, Bi and Po, the cohesive energy is too high.", "The density takes Po's mass number as 209.", "A label such as In1 counts that element's sites, in the structure's order.", "Nearly all the compounds of Po from which the hull is built are copies of like elements' compounds, so a missing competing phase is likelier than usual.", "Polonium has no stable isotope, so this crystal is radioactive."], "caution": "Some of these results are doubtful; see the notes after them.", "structure": {"cell": {"a": 4.43, "c": 26.796}, "sites": [["In", "3a", 0, 0, 0], ["In", "3a", 0, 0, 0.1038], ["Po", "3a", 0, 0, 0.2796], ["Po", "3a", 0, 0, 0.491]], "relaxed_in": "r²SCAN+rVV10", "before_relaxation": {"source": "a guess, made by putting other elements into another crystal's structure, with its cell estimated from like compounds, by learned potentials and a fit to DFT's volumes", "space_group": "R3m", "cell": {"a": 4.512, "c": 27.144}, "sites": [["In", "3a", 0, 0, 0], ["In", "3a", 0, 0, 0.1047], ["Po", "3a", 0, 0, 0.2812], ["Po", "3a", 0, 0, 0.4907]]}}, "values": {"formation_energy_eV_per_atom": -0.292, "energy_above_hull_meV_per_atom": 0, "cohesive_energy_eV_per_atom": 2.84, "band_gap_eV": 0.0, "states_at_fermi_level_per_eV_per_atom": 0.003, "unenhanced_sommerfeld_coefficient_mJ_per_K2_per_mol_of_atoms": 0.006, "density_g_per_cm3": 7.08, "volume_Å3_per_atom": 37.95, "magnetic_order": "none", "formation_energy_with_spin_orbit_eV_per_atom": -0.22, "band_gap_with_spin_orbit_eV": 0.0, "states_at_fermi_level_with_spin_orbit_per_eV_per_atom": 0.018, "dimensions_of_bonding": 2, "is_polar": true, "nearest_neighbours_Å": {"In–In": 2.78, "In–Po": 2.93}, "neighbours": {"In1": "1 In at 2.78 Å and 3 Po at 2.93 Å", "In2": "1 In at 2.78 Å and 3 Po at 2.94 Å", "Po1": "3 In at 2.93 Å", "Po2": "3 In at 2.94 Å"}, "lowest_mixture_of_other_formulas": [{"formula": "In4Po3", "space_group": "Pnnm", "share_of_atoms": 0.553, "formation_energy_eV_per_atom": -0.244, "structure_is_by_analogy": true}, {"formula": "In7Po10", "space_group": "R32", "share_of_atoms": 0.447, "formation_energy_eV_per_atom": -0.267, "structure_is_by_analogy": true}], "energy_above_that_mixture_meV_per_atom": -38}, "notes_on_the_results": {"notes": ["The states at the Fermi level are averaged over about 0.1 eV. The mesh of k-points doesn't resolve so few, so they and the Sommerfeld coefficient are only rough.", "The strongest bonds, judged by their lengths, form layers, and the shortest contact between those is Po–Po at 4.15 Å.", "The formation energy is relative to fcc In and simple cubic Po.", "Another structure of this formula, one built by analogy with a form of InSe, in space group P-6m2, lies 1 meV per atom above the crystal, which counts as a tie, and has nearly the same volume.", "The relaxed crystal is itself among the listed phases, one built by analogy with a form of InSe.", "No moments survive from a start with parallel spins.", "Any gap is under 0.05 eV, as the valence and conduction bands touch or nearly do. They are at most 0.03 eV apart.", "With spin–orbit coupling it has no gap, as the valence and conduction bands touch.", "Its bands, in r²SCAN+rVV10, touch or overlap only slightly, and that functional can close a real gap."]}, "run_times": {"relaxation_and_ground_state": ["The learned potential PET-MAD, first guess at the structure, which DFT may not use (4 atoms): 13 s on 4 vCPUs (AMD EPYC).", "Our DFT code, r²SCAN+rVV10 single point, 3 runs (4 atoms): from 4 s (100 k-points, light settings) to 21 s (50 k-points, spin-polarised) on 4 vCPUs (AMD EPYC), summing to 33 s.", "Our DFT code, r²SCAN+rVV10 relaxation, 2 runs (4 atoms): 1.9 min (338 k-points, 9 steps) and 2.2 min (196 k-points, 14 steps) on 4 vCPUs (AMD EPYC).", "Our DFT code, r²SCAN+rVV10 single point with band energies, 4 runs (4 atoms, 196 k-points): from 11 s (bands at 14 k-points) to 17 s (bands at 88 k-points) on 4 vCPUs (AMD EPYC), summing to 54 s.", "Our DFT code, r²SCAN+rVV10 single point with band energies (4 atoms, 196 k-points, bands at 584 k-points): 26 s on 16 vCPUs (Intel Xeon).", "Our DFT code, r²SCAN+rVV10 single point with density of states (4 atoms, 1,323 k-points): 17 s on 16 vCPUs (AMD EPYC).", "Our DFT code, r²SCAN+rVV10+SOC single point with density of states (4 atoms, 1,323 k-points): 64 s on 16 vCPUs (AMD EPYC).", "Our DFT code, r²SCAN+rVV10+SOC single point with band energies (4 atoms, 1,323 k-points, bands at 9 k-points): 45 s on 16 vCPUs (AMD EPYC).", "Together these used 63 vCPU-minutes."]}}